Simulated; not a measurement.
{"formula": "Cs2SiTeS2", "space_group": "C2/m", "property": "relaxed structure and formation energy", "method": {"name": "r²SCAN+rVV10", "program": "dft"}, "notes": ["A learned potential took the relaxation's first steps, and DFT finished it. No distortion of lower symmetry was looked for, except any that an order of spins or orbitals brings, so the crystal may be unstable against one.", "The values with spin–orbit coupling rest on a further run, with no atom moved. All the others leave it out.", "The hull is built from a list of measured and predicted phases of these elements, in the same method. Most of those were relaxed by a learned potential and then loosely by DFT, which in a few left the potential's cell as it was.", "A label such as Cs1 counts that element's sites, in the structure's order.", "The formation energy is relative to bcc Cs, diamond Si, trigonal Te and orthorhombic S₈.", "Our list of phases has no other structure of this formula, so none was compared.", "The gap in r²SCAN+rVV10 is typically 20 to 30% too narrow, by our tests."], "structure": {"cell": {"a": 14.574, "b": 7.477, "c": 10.283, "beta": 126.56}, "sites": [["Cs", "4i", 0.0921, 0, 0.3397], ["Cs", "4i", 0.3228, 0, 0.2157], ["Si", "4i", 0.3936, 0, 0.8286], ["Te", "4i", 0.2033, 0, 0.7712], ["S", "4g", 0, 0.2844, 0], ["S", "4i", 0.39, 0, 0.6245]], "relaxed_in": "r²SCAN+rVV10", "before_relaxation": {"source": "a calculated one from the Open Quantum Materials Database", "space_group": "C2/m", "cell": {"a": 14.982, "b": 7.575, "c": 10.641, "beta": 127.46}, "sites": [["Cs", "4i", 0.0933, 0, 0.3471], ["Cs", "4i", 0.3222, 0, 0.2075], ["Si", "4i", 0.3951, 0, 0.831], ["Te", "4i", 0.2063, 0, 0.7717], ["S", "4g", 0, 0.2855, 0], ["S", "4i", 0.3916, 0, 0.6323]]}}, "values": {"formation_energy_eV_per_atom": -1.17, "energy_above_hull_meV_per_atom": 15, "cohesive_energy_eV_per_atom": 3.68, "band_gap_eV": 2.69, "gap_is_direct": false, "least_direct_gap_eV": 2.76, "density_g_per_cm3": 3.58, "volume_Å3_per_atom": 37.5, "magnetic_order": "none", "formation_energy_with_spin_orbit_eV_per_atom": -1.168, "band_gap_with_spin_orbit_eV": 2.65, "least_direct_gap_with_spin_orbit_eV": 2.65, "dimensions_of_bonding": 3, "is_polar": false, "nearest_neighbours_Å": {"Si–S": 2.07, "Si–Te": 2.47, "Cs–S": 3.47}, "neighbours": {"Cs1": "5 S (1 at 3.50, 2 at 3.60 and 2 at 3.75 Å) and 2 Te at 3.71 and 3.74 Å", "Cs2": "4 S (1 at 3.47, 1 at 3.70 and 2 at 4.38 Å), 3 Te (2 at 3.77 and 1 at 3.80 Å) and 1 Cs at 4.25 Å [2 more S at 4.58 Å]", "Si": "3 S (1 at 2.07 and 2 at 2.20 Å) and 1 Te at 2.47 Å [SiS₃Te tetrahedron, angles 94 to 114°]", "Te": "1 Si at 2.47 Å and 5 Cs at 3.71 to 3.80 Å", "S1": "2 Si at 2.20 Å (86° apart) and 4 Cs (2 at 3.60 and 2 at 4.38 Å)", "S2": "1 Si at 2.07 Å and 5 Cs at 3.47 to 3.75 Å"}, "shortest_distances_of_other_pairs_Å": {"Si–Si": 3.0}, "lowest_mixture_of_other_formulas": [{"formula": "Cs2SiS3", "space_group": "C2/m", "share_of_atoms": 0.667, "formation_energy_eV_per_atom": -1.355, "structure_is_from": "the Materials Project"}, {"formula": "Cs2SiTe3", "space_group": "C2/m", "share_of_atoms": 0.333, "formation_energy_eV_per_atom": -0.845, "structure_is_by_analogy": true}], "energy_above_that_mixture_meV_per_atom": 15}, "notes_on_the_results": {"notes": ["Through its 1 Te and 3 S, Si shares an edge with 1 Si. That count leaves out Cs.", "No moments survive from a start with parallel spins.", "The band gap is indirect, from Γ to the zone-boundary point k = (1, 0, −0.5). The least direct gap lies at the zone-boundary point k = (1, 0, −0.5). Here k is in the reciprocal axes of the conventional cell."], "on_the_method": {"known_error": "On compounds with a large volume per atom in our tests, it missed measured formation enthalpies by 0.06 eV per atom and volumes by 1.7% on average. Its competing phases and elements may have used any of our builds. Put on one zero, their energies agreed within 0.13 meV per atom in nine of ten, but about one magnetic run in fifty ended in another state."}}, "run_times": {"relaxation_and_ground_state": ["The learned potential PET-MAD, first guess at the structure, which DFT may not use (12 atoms): 19 s on 4 vCPUs (AMD EPYC).", "r²SCAN+rVV10 single point, 2 runs (12 atoms): 7 s (16 k-points) and 10 s (24 k-points, spin-polarised) on 4 vCPUs (AMD EPYC).", "r²SCAN+rVV10 relaxation, 2 runs (12 atoms): 10 s (96 k-points, 2 steps) and 13 s (24 k-points, 7 steps) on 16 vCPUs (Intel Xeon).", "r²SCAN+rVV10 single point with band energies, 2 runs (12 atoms, 24 k-points): 8 s (bands at 22 k-points) and 14 s (bands at 65 k-points) on 16 vCPUs (Intel Xeon).", "r²SCAN+rVV10+SOC single point with band energies (12 atoms, 16 k-points, bands at 11 k-points): 16 s on 16 vCPUs (Intel Xeon).", "Together these used 19 vCPU-minutes."]}}